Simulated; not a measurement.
{"subject": "Diffusion of Y along the Σ5 (310)[001] symmetric tilt boundary of Rh (fcc)", "series": ["Solutes and the host's own atoms diffusing along the Σ5 (310)[001] symmetric tilt boundary of Rh (fcc), in which the moving element changes", "Diffusion of Y along grain boundaries of Rh (fcc), in which the boundary changes", "Diffusion of Y along the Σ5 (310)[001] symmetric tilt boundary of metals, in which the host changes"], "method": "Plane-wave PAW r²SCAN, at a cutoff of 450 eV, with no spin–orbit coupling, zero-point energy, tunnelling or entropy. The periodic cell has 152 sites and one defect, 9.7 Å from its images. Its size is fixed, as are the atoms at its second boundary, 11.8 Å away. The perfect crystal's cell has 108 sites, and meshes that are about as dense. A learned potential proposed the defect's forms and the hops between them, some of several atoms at once, within about 4.5 Å of the boundary. An optimiser of ours then relaxed on r²SCAN's forces the forms that might be lowest, and the forms and saddles of the lowest routes, aiming at 0.03 eV/Å, on 4 k-points and with a Gaussian smearing of 0.25 eV. Those runs had no spin. It passed by those of the host's hops that the potential, corrected by the case's DFT results, put about 0.3 eV or more under their route's top. Hops in which atoms pass from site to site in a ring round the cell were left out. Each relaxed hop was traced from end to end, in steps that move no atom by more than about 1 Å, so a short one may have no points but its ends and its top. No frequencies were calculated. Each energy is a single point on 28 k-points, with a search for lower electronic states, extrapolated from a smearing of 0.15 eV. There the program solves a few k-points and interpolates to the rest, and the search's trials take a coarser mesh. The other methods are such single points on r²SCAN's deciding structures, on 28 k-points, scaled to their own volume of Rh: PBEsol (360 eV, lengths × 0.9943) and RPBE (360 eV, lengths × 1.0142). Lengths, charges and moments are r²SCAN's. A route is a chain of hops that carries Y on without end, at least partly along the named direction, and its migration barrier is its highest point over that defect's lowest form. A guest and its vacancy or extra atom travel together, within about half the cell's width, so routes on which they part are left out. Each activation energy counts from the lowest state in its own cell, so where the boundary binds the mover it can have a higher one than the crystal and still carry more. An activation energy adds the cost of forming that defect from the lowest state of Y in the same cell, with the host's atoms taken from or given to the perfect crystal.", "known_errors": "In random cases without a gap, a second search, twice as hard and on another potential, changed the easiest direction's value by 0.03 eV on average (2% of the mean value), and by over 0.1 eV in 4 of 32, and the other direction's by 0.02 eV on average (1% of the mean value), and by over 0.1 eV in 3 of 32. In tests, mostly of metals' grain boundaries, a new search in a cell of about twice the area changed the easiest direction's value by 0.15 eV on average (8% of the mean value), and by over 0.1 eV in 7 of 12, and the other direction's by 0.13 eV on average (6% of the mean value), and by over 0.1 eV in 3 of 11. One ordered boundary or interface at 0 K isn't a real one, which is more disordered and has many routes.", "lab_check": "This sort missed its lab check, of activation energies in metals. Differences between guests in one metal were off by 0.41 eV, or 148% of their measured size. Differences between metals' self-diffusion were off by 0.50 eV, or 54% of their measured size. Most guests' measurements are of the triple product, which includes segregation, and were compared with the route's top over the guest in the perfect crystal. The median of three of our higher-energy boundaries stood for a polycrystal. Each was taken in its easiest direction, though a real polycrystal needs the harder ones too.", "clean_boundary": {"method": "r²SCAN", "crystal": "fcc", "sigma": 5, "disorientation_deg": 36.87, "energy_J_m2": 1.458, "excess_volume_A": 0.35, "work_of_separation_J_m2": 4.14, "roomiest_hole_radius_A": 2.08, "roomiest_hole_radius_in_the_bulk_A": 1.9, "repeat_in_coincidence_cells": 1, "found_by": "A search of 3,467 trials on interatomic potentials, ranked by the learned PET-MAD, varied the grains' slide, the boundary's number of atoms and its repeat, at the crystal's composition. r²SCAN relaxed the lowest candidates, and this is the lowest of those that ended soundly, or the simplest that ties with it."}, "doubts": ["Some of these results are doubtful; see the notes after them."], "in_the_perfect_crystal": [{"defect": "Y on a site", "searched": {"PET-MAD": {"starts": 5, "forms": 1}, "r²SCAN": {"forms": 1}}, "forms": [{"form": "A", "Y": {"neighbours_A": {"Rh": [2.76, 2.76, 2.76, 2.76, 2.76, 2.76, 2.76, 2.76, 2.76, 2.76, 2.76, 2.76]}, "next_atom_beyond_those_A": 3.78, "Voronoi_volume_A3": 14.8, "from_the_nearest_Rh_site_A": 0.0, "Bader_charge_e": 1.58}, "over_the_lowest_form_eV": {"r²SCAN": 0.0}}], "lowest_form_over_the_lowest_state_of_Y_here_eV": {"r²SCAN": 0.0, "PBEsol": 0.0, "RPBE": 0.0}}, {"defect": "Y in place of Rh, with one Rh vacancy", "searched": {"PET-MAD": {"starts": 20, "forms": 4, "paths": 8}, "r²SCAN": {"forms": 2, "paths": 2}}, "forms": [{"form": "A", "Y": {"neighbours_A": {"Rh": [2.67, 2.67, 2.67, 2.67, 2.77, 2.77, 2.89, 2.89, 2.89, 2.89, 3.01]}, "next_atom_beyond_those_A": 3.52, "Voronoi_volume_A3": 16.8, "from_the_nearest_Rh_site_A": 0.33, "Bader_charge_e": 1.62}, "emptiest_Rh_site_before_it_was_emptied": {"neighbours_A": {"Rh": [2.69, 2.69, 2.69, 2.69, 2.69, 2.69, 2.69, 2.69, 2.69, 2.69, 2.69, 2.69]}, "next_atom_beyond_those_A": 3.8, "Voronoi_volume_A3": 13.7}, "nearest_atom_to_that_site_now_A": 2.36, "Y_to_that_A": 2.36, "over_the_lowest_form_eV": {"r²SCAN": 0.0}}, {"form": "B", "Y": {"neighbours_A": {"Rh": [2.75, 2.75, 2.75, 2.76, 2.76, 2.76, 2.76, 2.77, 2.77, 2.77, 2.78, 2.78]}, "next_atom_beyond_those_A": 3.77, "Voronoi_volume_A3": 14.9, "from_the_nearest_Rh_site_A": 0.02, "Bader_charge_e": 1.59}, "emptiest_Rh_site_before_it_was_emptied": {"neighbours_A": {"Rh": [2.69, 2.69, 2.69, 2.69, 2.69, 2.69, 2.69, 2.69, 2.69, 2.69, 2.69, 2.69]}, "next_atom_beyond_those_A": 3.8, "Voronoi_volume_A3": 13.7}, "nearest_atom_to_that_site_now_A": 2.59, "Y_to_that_A": 4.64, "over_the_lowest_form_eV": {"r²SCAN": 0.48}}], "lowest_form_over_the_lowest_state_of_Y_here_eV": {"r²SCAN": 1.33, "PBEsol": 1.53, "RPBE": 1.24}, "main_hops": [{"hop": 1, "between_forms": ["A", "A"], "atoms_that_move_A": [["Y", 2.03]], "Y_at_the_top": {"neighbours_A": {"Rh": [2.54, 2.54, 2.54, 2.54]}, "next_atom_beyond_those_A": 3.0, "Voronoi_volume_A3": 18.3, "Bader_charge_e": 1.64}, "top_over_its_two_ends_eV": {"r²SCAN": [0.45, 0.45]}, "top_over_the_lowest_form_eV": {"r²SCAN": 0.45}}, {"hop": 2, "between_forms": ["A", "B"], "atoms_that_move_A": [["Rh", 2.55]], "Rh_at_the_top": {"neighbours_A": {"Rh": [2.45, 2.47, 2.48, 2.48]}, "next_atom_beyond_those_A": 2.87, "Voronoi_volume_A3": 17.2, "Bader_charge_e": -0.01}, "top_over_its_two_ends_eV": {"r²SCAN": [1.8, 1.32]}, "top_over_the_lowest_form_eV": {"r²SCAN": 1.8}}], "lowest_route_in_any_direction": {"hops_in_a_repeat": 7, "repeat_A": 2.69, "highest_hop": 2, "migration_barrier_eV": {"r²SCAN": 1.8, "PBEsol": 1.94, "RPBE": 1.66}}}, {"defect": "Y as an interstitial, or on a site beside an interstitial Rh atom", "not_calculated": "The learned potential put this defect's forms, and any routes that it found, over 1 eV above another's."}], "at_the_boundary": [{"defect": "Y on a site", "searched": {"PET-MAD": {"starts": 23, "forms": 7}, "r²SCAN": {"forms": 1}}, "forms": [{"form": "A", "Y": {"height_A": 0.63, "neighbours_A": {"Rh": [2.78, 2.78, 2.81, 2.81, 2.93, 2.95, 2.95, 2.99, 2.99, 3.02, 3.11, 3.18, 3.18, 3.24]}, "next_atom_beyond_those_A": 3.63, "Voronoi_volume_A3": 17.8, "from_the_nearest_Rh_site_A": 0.39, "Bader_charge_e": 1.72}, "over_the_lowest_form_eV": {"r²SCAN": 0.0}}], "lowest_form_over_the_lowest_state_of_Y_here_eV": {"r²SCAN": 0.0, "PBEsol": 0.0, "RPBE": 0.0}}, {"defect": "Y in place of Rh, with one Rh vacancy", "searched": {"PET-MAD": {"starts": 167, "forms": 145, "paths": 512}, "r²SCAN": {"forms": 23, "paths": 12, "further_tops_looked_at": 29}}, "forms": [{"form": "A", "Y": {"height_A": 0.58, "neighbours_A": {"Rh": [2.73, 2.77, 2.79, 2.96, 3.04, 3.08, 3.17, 3.31, 3.36, 3.36, 3.4]}, "next_atom_beyond_those_A": 3.44, "Voronoi_volume_A3": 20.7, "from_the_nearest_Rh_site_A": 1.22, "Bader_charge_e": 1.76}, "emptiest_Rh_site_before_it_was_emptied": {"height_A": 1.77, "neighbours_A": {"Rh": [2.45, 2.6, 2.63, 2.63, 2.64, 2.64, 2.67, 2.67, 2.72, 2.72]}, "next_atom_beyond_those_A": 3.56, "Voronoi_volume_A3": 14.3}, "nearest_atom_to_that_site_now_A": 1.24, "Y_to_that_A": 1.24, "host_atoms_well_off_their_sites": 1, "over_the_lowest_form_eV": {"r²SCAN": 0.0}}, {"form": "B", "Y": {"height_A": 0.69, "neighbours_A": {"Rh": [2.73, 2.84, 2.84, 3.01, 3.07, 3.07, 3.18, 3.19, 3.33, 3.33, 3.4]}, "next_atom_beyond_those_A": 3.5, "Voronoi_volume_A3": 21.0, "from_the_nearest_Rh_site_A": 1.13, "Bader_charge_e": 1.78}, "emptiest_Rh_site_before_it_was_emptied": {"height_A": 0.58, "neighbours_A": {"Rh": [2.45, 2.59, 2.59, 2.6, 2.61, 2.7, 2.7, 2.72, 2.72]}, "next_atom_beyond_those_A": 3.22, "Voronoi_volume_A3": 14.4}, "nearest_atom_to_that_site_now_A": 1.32, "Y_to_that_A": 1.32, "host_atoms_well_off_their_sites": 2, "over_the_lowest_form_eV": {"r²SCAN": 0.07}}, {"form": "C", "Y": {"height_A": 0.71, "neighbours_A": {"Rh": [2.7, 2.8, 2.82, 2.89, 2.91, 2.92, 2.98, 3.0, 3.02, 3.04, 3.19, 3.33, 3.38]}, "next_atom_beyond_those_A": 3.51, "Voronoi_volume_A3": 18.7, "from_the_nearest_Rh_site_A": 0.3, "Bader_charge_e": 1.72}, "emptiest_Rh_site_before_it_was_emptied": {"height_A": 1.77, "neighbours_A": {"Rh": [2.45, 2.6, 2.63, 2.63, 2.64, 2.64, 2.67, 2.67, 2.72, 2.72]}, "next_atom_beyond_those_A": 3.56, "Voronoi_volume_A3": 14.3}, "nearest_atom_to_that_site_now_A": 2.26, "Y_to_that_A": 2.74, "over_the_lowest_form_eV": {"r²SCAN": 0.42}}, {"form": "D", "Y": {"height_A": 2.47, "neighbours_A": {"Rh": [2.86, 2.92, 2.98, 3.01, 3.01, 3.02, 3.06, 3.15, 3.18, 3.19, 3.2, 3.34]}, "next_atom_beyond_those_A": 3.75, "Voronoi_volume_A3": 21.7, "from_the_nearest_Rh_site_A": 1.45, "Bader_charge_e": 1.81}, "emptiest_Rh_site_before_it_was_emptied": {"height_A": 1.77, "neighbours_A": {"Rh": [2.45, 2.6, 2.63, 2.63, 2.64, 2.64, 2.67, 2.67, 2.72, 2.72]}, "next_atom_beyond_those_A": 3.56, "Voronoi_volume_A3": 14.3}, "nearest_atom_to_that_site_now_A": 1.64, "Y_to_that_A": 1.64, "host_atoms_well_off_their_sites": 3, "over_the_lowest_form_eV": {"r²SCAN": 1.12}}, {"form": "E", "Y": {"height_A": 2.29, "neighbours_A": {"Rh": [2.56, 2.64, 2.78, 2.85, 2.88, 3.03, 3.17]}, "next_atom_beyond_those_A": 3.27, "Voronoi_volume_A3": 19.8, "from_the_nearest_Rh_site_A": 1.34, "Bader_charge_e": 1.7}, "emptiest_Rh_site_before_it_was_emptied": {"height_A": 1.77, "neighbours_A": {"Rh": [2.45, 2.6, 2.63, 2.63, 2.64, 2.64, 2.67, 2.67, 2.72, 2.72]}, "next_atom_beyond_those_A": 3.56, "Voronoi_volume_A3": 14.3}, "nearest_atom_to_that_site_now_A": 1.51, "Y_to_that_A": 1.51, "host_atoms_well_off_their_sites": 1, "over_the_lowest_form_eV": {"r²SCAN": 1.13}}, {"form": "F", "Y": {"height_A": 1.9, "neighbours_A": {"Rh": [2.64, 2.64, 2.74, 2.74, 2.81, 2.81, 2.96, 3.03, 3.04, 3.04, 3.08]}, "next_atom_beyond_those_A": 3.67, "Voronoi_volume_A3": 18.5, "from_the_nearest_Rh_site_A": 0.45, "Bader_charge_e": 1.65}, "emptiest_Rh_site_before_it_was_emptied": {"height_A": 0.99, "neighbours_A": {"Rh": [2.7, 2.7, 2.72, 2.72, 2.72, 2.72, 2.73, 2.73, 2.73, 2.77]}, "next_atom_beyond_those_A": 3.31, "Voronoi_volume_A3": 16.0}, "nearest_atom_to_that_site_now_A": 2.34, "Y_to_that_A": 2.34, "over_the_lowest_form_eV": {"r²SCAN": 1.68}}, {"form": "G", "Y": {"height_A": 2.03, "neighbours_A": {"Rh": [2.63, 2.63, 2.72, 2.72, 2.81, 2.82, 2.82, 2.86, 2.89, 2.91, 2.94, 3.12]}, "next_atom_beyond_those_A": 3.71, "Voronoi_volume_A3": 15.9, "from_the_nearest_Rh_site_A": 0.25, "Bader_charge_e": 1.61}, "emptiest_Rh_site_before_it_was_emptied": {"height_A": 1.77, "neighbours_A": {"Rh": [2.45, 2.6, 2.63, 2.63, 2.64, 2.64, 2.67, 2.67, 2.72, 2.72]}, "next_atom_beyond_those_A": 3.56, "Voronoi_volume_A3": 14.3}, "nearest_atom_to_that_site_now_A": 2.22, "Y_to_that_A": 4.67, "over_the_lowest_form_eV": {"r²SCAN": 1.87}}, {"form": "H", "Y": {"height_A": 1.58, "neighbours_A": {"Rh": [2.49, 2.73, 2.75, 2.78, 2.79, 2.83, 2.83, 2.86, 3.11, 3.11]}, "next_atom_beyond_those_A": 3.44, "Voronoi_volume_A3": 17.5, "from_the_nearest_Rh_site_A": 0.2, "Bader_charge_e": 1.62}, "emptiest_Rh_site_before_it_was_emptied": {"height_A": 0.58, "neighbours_A": {"Rh": [2.45, 2.59, 2.59, 2.6, 2.61, 2.7, 2.7, 2.72, 2.72]}, "next_atom_beyond_those_A": 3.22, "Voronoi_volume_A3": 14.4}, "nearest_atom_to_that_site_now_A": 2.11, "Y_to_that_A": 3.77, "host_atoms_well_off_their_sites": 2, "over_the_lowest_form_eV": {"r²SCAN": 1.99}}], "main_hops": [{"hop": 1, "between_forms": ["E", "D"], "atoms_that_move_A": [["Rh", 3.42], ["Rh", 1.06], ["Y", 0.85]], "Y_at_the_top": {"height_A": 2.75, "neighbours_A": {"Rh": [2.69, 2.82, 2.86, 2.86, 2.89, 2.95, 2.96, 2.99]}, "next_atom_beyond_those_A": 3.31, "Voronoi_volume_A3": 19.8, "Bader_charge_e": 1.73}, "top_over_its_two_ends_eV": {"r²SCAN": [1.18, 1.18]}, "top_over_the_lowest_form_eV": {"r²SCAN": 2.3}}, {"hop": 2, "between_forms": ["one that isn't listed", "one that isn't listed"], "atoms_that_move_A": [["Rh", 2.09], ["Rh", 2.05]], "Rh_at_the_top": {"height_A": 2.69, "neighbours_A": {"Rh": [2.43, 2.51, 2.55, 2.79, 2.83], "Y": [2.75]}, "next_atom_beyond_those_A": 3.17, "Voronoi_volume_A3": 17.5, "Bader_charge_e": -0.18}, "top_over_the_lowest_form_eV": {"r²SCAN": 2.31}}, {"hop": 3, "between_forms": ["H", "C"], "atoms_that_move_A": [["Y", 2.63], ["Rh", 2.31], ["Rh", 0.84]], "Y_at_the_top": {"height_A": 1.56, "neighbours_A": {"Rh": [2.48, 2.75, 2.77, 2.78, 2.82, 2.83, 2.9, 2.92, 3.2]}, "next_atom_beyond_those_A": 3.28, "Voronoi_volume_A3": 18.5, "Bader_charge_e": 1.65}, "top_over_its_two_ends_eV": {"r²SCAN": [0.46, 2.03]}, "top_over_the_lowest_form_eV": {"r²SCAN": 2.45}}, {"hop": 4, "between_forms": ["B", "H"], "atoms_that_move_A": [["Rh", 2.36], ["Rh", 2.28], ["Y", 0.93]], "Y_at_the_top": {"height_A": 1.5, "neighbours_A": {"Rh": [2.55, 2.7, 2.77, 2.78, 2.83, 2.84, 2.86, 2.87, 2.87, 2.87]}, "next_atom_beyond_those_A": 3.25, "Voronoi_volume_A3": 16.6, "Bader_charge_e": 1.62}, "top_over_its_two_ends_eV": {"r²SCAN": [2.46, 0.54]}, "top_over_the_lowest_form_eV": {"r²SCAN": 2.53}}, {"hop": 5, "between_forms": ["F", "G"], "atoms_that_move_A": [["Rh", 2.61]], "Rh_at_the_top": {"height_A": 1.36, "neighbours_A": {"Rh": [2.36, 2.47, 2.53, 2.69, 2.74, 2.77, 2.78]}, "next_atom_beyond_those_A": 3.22, "Voronoi_volume_A3": 17.4, "Bader_charge_e": -0.01}, "top_over_its_two_ends_eV": {"r²SCAN": [0.87, 0.68]}, "top_over_the_lowest_form_eV": {"r²SCAN": 2.55}}], "lowest_route_along_[001]": {"hops_in_a_repeat": 14, "repeat_A": {"[001]": 3.8, "[1-30]": 0.0}, "highest_hop": 2, "migration_barrier_eV": {"r²SCAN": 2.31, "PBEsol": 2.6, "RPBE": 2.18}}, "lowest_route_along_[1-30]": {"highest_hop": 5, "migration_barrier_eV": {"r²SCAN": 2.55, "PBEsol": 2.84, "RPBE": 2.39}}}, {"defect": "Y as an interstitial, or on a site beside an interstitial Rh atom", "searched": {"PET-MAD": {"starts": 139, "forms": 51, "paths": 791}, "r²SCAN": {"forms": 22, "paths": 22, "further_tops_looked_at": 13}}, "forms": [{"form": "A", "Y": {"height_A": 0.62, "neighbours_A": {"Rh": [2.77, 2.79, 2.81, 2.9, 2.91, 2.95, 2.95, 3.01, 3.03, 3.03, 3.13, 3.17, 3.18, 3.28]}, "next_atom_beyond_those_A": 3.61, "Voronoi_volume_A3": 18.1, "from_the_nearest_Rh_site_A": 0.41, "Bader_charge_e": 1.72}, "Rh_atom_farthest_off_a_site": {"height_A": 1.26, "neighbours_A": {"Rh": [2.46, 2.47, 2.47, 2.55, 2.58, 2.66, 2.67, 2.78, 2.96, 3.01]}, "next_atom_beyond_those_A": 3.49, "Voronoi_volume_A3": 14.4, "from_the_nearest_Rh_site_A": 1.49}, "Y_to_that_A": 4.7, "host_atoms_well_off_their_sites": 4, "over_the_lowest_form_eV": {"r²SCAN": 0.0}}, {"form": "B", "Y": {"height_A": 0.62, "neighbours_A": {"Rh": [2.8, 2.8, 2.86, 2.86, 2.88, 2.96, 2.96, 3.05, 3.06, 3.07, 3.11, 3.11, 3.12, 3.24]}, "next_atom_beyond_those_A": 3.67, "Voronoi_volume_A3": 18.2, "from_the_nearest_Rh_site_A": 0.41, "Bader_charge_e": 1.74}, "Rh_atom_farthest_off_a_site": {"height_A": 0.99, "neighbours_A": {"Rh": [2.45, 2.5, 2.57, 2.58, 2.58, 2.58, 2.6, 2.61, 2.72, 2.72]}, "next_atom_beyond_those_A": 3.5, "Voronoi_volume_A3": 13.3, "from_the_nearest_Rh_site_A": 1.73}, "Y_to_that_A": 4.12, "host_atoms_well_off_their_sites": 4, "over_the_lowest_form_eV": {"r²SCAN": 0.08}}, {"form": "C", "Y": {"height_A": 0.5, "neighbours_A": {"Rh": [2.78, 2.8, 2.84, 2.86, 2.93, 2.94, 2.96, 3.02, 3.03, 3.07, 3.07, 3.09, 3.11]}, "next_atom_beyond_those_A": 3.59, "Voronoi_volume_A3": 18.3, "from_the_nearest_Rh_site_A": 0.76, "Bader_charge_e": 1.72}, "Rh_atom_farthest_off_a_site": {"height_A": 0.98, "neighbours_A": {"Rh": [2.43, 2.49, 2.49, 2.5, 2.5, 2.58, 2.6, 2.62, 2.75]}, "next_atom_beyond_those_A": 3.38, "Voronoi_volume_A3": 13.5, "from_the_nearest_Rh_site_A": 1.66}, "Y_to_that_A": 4.41, "host_atoms_well_off_their_sites": 6, "over_the_lowest_form_eV": {"r²SCAN": 1.42}}, {"form": "D", "Y": {"height_A": 1.4, "neighbours_A": {"Rh": [2.53, 2.53, 2.68, 2.7, 2.78, 2.8, 2.88, 2.92, 3.12]}, "next_atom_beyond_those_A": 3.32, "Voronoi_volume_A3": 17.0, "from_the_nearest_Rh_site_A": 1.18, "Bader_charge_e": 1.59}, "Rh_atom_farthest_off_a_site": {"height_A": 0.95, "neighbours_A": {"Rh": [2.48, 2.49, 2.52, 2.52, 2.56, 2.62, 2.72, 2.81, 2.95], "Y": [2.78]}, "next_atom_beyond_those_A": 3.53, "Voronoi_volume_A3": 14.2, "from_the_nearest_Rh_site_A": 1.73}, "Y_to_that_A": 2.78, "host_atoms_well_off_their_sites": 3, "over_the_lowest_form_eV": {"r²SCAN": 1.48}}, {"form": "E", "Y": {"height_A": 0.52, "neighbours_A": {"Rh": [2.57, 2.61, 2.67, 2.72, 2.74, 2.75, 2.83, 2.9, 3.0, 3.12]}, "next_atom_beyond_those_A": 3.25, "Voronoi_volume_A3": 16.2, "from_the_nearest_Rh_site_A": 0.36, "Bader_charge_e": 1.59}, "Rh_atom_farthest_off_a_site": {"height_A": 1.14, "neighbours_A": {"Rh": [2.46, 2.52, 2.53, 2.53, 2.59, 2.66, 2.74, 2.78, 2.92, 2.98]}, "next_atom_beyond_those_A": 3.25, "Voronoi_volume_A3": 14.5, "from_the_nearest_Rh_site_A": 1.58}, "Y_to_that_A": 3.25, "host_atoms_well_off_their_sites": 4, "over_the_lowest_form_eV": {"r²SCAN": 1.81}}, {"form": "F", "Y": {"height_A": 0.87, "neighbours_A": {"Rh": [2.53, 2.73, 2.76, 2.79, 2.8, 2.89, 2.97, 3.03, 3.09, 3.26]}, "next_atom_beyond_those_A": 3.39, "Voronoi_volume_A3": 18.2, "from_the_nearest_Rh_site_A": 1.05, "Bader_charge_e": 1.67}, "Rh_atom_farthest_off_a_site": {"height_A": 0.04, "neighbours_A": {"Rh": [2.39, 2.54, 2.55, 2.55, 2.7, 2.71, 2.73, 2.75, 2.94], "Y": [2.89]}, "next_atom_beyond_those_A": 3.31, "Voronoi_volume_A3": 14.5, "from_the_nearest_Rh_site_A": 1.44}, "Y_to_that_A": 2.89, "host_atoms_well_off_their_sites": 4, "over_the_lowest_form_eV": {"r²SCAN": 2.15}}], "main_hops": [{"hop": 1, "between_forms": ["C", "E"], "atoms_that_move_A": [["Y", 2.0], ["Rh", 1.98], ["Rh", 1.88], ["Rh", 1.01]], "Y_at_the_top": {"height_A": 0.55, "neighbours_A": {"Rh": [2.56, 2.61, 2.74, 2.76, 2.82, 2.85, 2.95, 3.03, 3.11, 3.12]}, "next_atom_beyond_those_A": 3.37, "Voronoi_volume_A3": 17.6, "Bader_charge_e": 1.64}, "top_over_its_two_ends_eV": {"r²SCAN": [0.71, 0.32]}, "top_over_the_lowest_form_eV": {"r²SCAN": 2.13}}, {"hop": 2, "between_forms": ["one that isn't listed", "F"], "atoms_that_move_A": [["Rh", 2.05], ["Y", 1.94], ["Rh", 1.29], ["Rh", 1.1], ["Rh", 0.97]], "Y_at_the_top": {"height_A": 1.22, "neighbours_A": {"Rh": [2.55, 2.58, 2.78, 2.83, 2.89, 2.98, 2.99, 3.1, 3.11, 3.19, 3.2]}, "next_atom_beyond_those_A": 3.22, "Voronoi_volume_A3": 17.7, "Bader_charge_e": 1.67}, "top_over_the_lowest_form_eV": {"r²SCAN": 2.34}}, {"hop": 3, "between_forms": ["D", "B"], "atoms_that_move_A": [["Rh", 2.45], ["Rh", 2.41], ["Y", 1.95], ["Rh", 1.79], ["Rh", 0.98], ["Rh", 0.84], ["Rh", 0.81]], "Y_at_the_top": {"height_A": 1.06, "neighbours_A": {"Rh": [2.6, 2.68, 2.71, 2.71, 2.78, 2.89, 3.07, 3.1, 3.15, 3.21, 3.26, 3.27]}, "next_atom_beyond_those_A": 3.47, "Voronoi_volume_A3": 17.8, "Bader_charge_e": 1.67}, "top_over_its_two_ends_eV": {"r²SCAN": [0.89, 2.29]}, "top_over_the_lowest_form_eV": {"r²SCAN": 2.38}}, {"hop": 4, "between_forms": ["F", "E"], "atoms_that_move_A": [["Rh", 1.78], ["Rh", 1.38], ["Rh", 1.26], ["Rh", 1.26], ["Y", 0.97]], "Y_at_the_top": {"height_A": 0.77, "neighbours_A": {"Rh": [2.55, 2.72, 2.77, 2.79, 2.8, 2.82, 2.85, 2.87, 2.95, 3.19, 3.23]}, "next_atom_beyond_those_A": 3.39, "Voronoi_volume_A3": 17.4, "Bader_charge_e": 1.64}, "top_over_its_two_ends_eV": {"r²SCAN": [0.23, 0.57]}, "top_over_the_lowest_form_eV": {"r²SCAN": 2.38}}], "lowest_route_along_[001]": {"hops_in_a_repeat": 14, "repeat_A": {"[001]": 3.8, "[1-30]": 0.0}, "highest_hop": 1, "migration_barrier_eV": {"r²SCAN": 2.13, "PBEsol": 2.2, "RPBE": 1.95}}, "lowest_route_along_[1-30]": {"hops_in_a_repeat": 8, "repeat_A": {"[001]": 0.0, "[1-30]": 6.01}, "highest_hop": 4, "migration_barrier_eV": {"r²SCAN": 2.38, "PBEsol": 2.53, "RPBE": 2.21}}}], "result": {"in the perfect crystal": {"carried_in_r²SCAN_by": "Y in place of Rh, with one Rh vacancy", "activation_energy_eV": {"r²SCAN": 3.13, "PBEsol": 3.47, "RPBE": 2.9}}, "along [001]": {"carried_in_r²SCAN_by": "Y as an interstitial, or on a site beside an interstitial Rh atom", "activation_energy_eV": {"r²SCAN": 3.0, "PBEsol": 3.13, "RPBE": 2.74}}, "along [1-30]": {"carried_in_r²SCAN_by": "Y as an interstitial, or on a site beside an interstitial Rh atom", "activation_energy_eV": {"r²SCAN": 3.25, "PBEsol": 3.47, "RPBE": 3.0}}, "segregation_energy_eV_negative_if_bound": {"r²SCAN": -1.85, "PBEsol": -1.94, "RPBE": -1.73}, "easiest_top_over_the_lowest_state_in_the_perfect_crystal_eV": {"r²SCAN": 1.15, "PBEsol": 1.2, "RPBE": 1.01}, "easiest_direction_less_the_perfect_crystal_eV": {"r²SCAN": -0.13, "PBEsol": -0.33, "RPBE": -0.17}, "agreement": "The methods agree on the sign. In r²SCAN, PBEsol and RPBE the activation energy is lower along the boundary. They span 0.20 eV, or 61% of the largest.", "with_the_segregation_energy_counted": {"about": "That difference plus the segregation energy is the change in the activation energy of the flux of Y, while it's dilute and in equilibrium with the perfect crystal. A strongly bound one soon fills its sites, and then gains less.", "easiest_direction_less_the_perfect_crystal_eV": {"r²SCAN": -1.98, "PBEsol": -2.27, "RPBE": -1.89}, "agreement": "The methods agree on the sign. In r²SCAN, PBEsol and RPBE that flux has a lower activation energy along the boundary. They span 0.38 eV, or 17% of the largest."}, "log10_rates": {"about": "The common logarithm of (kT/h) exp(−E/kT), per second, with that activation energy as E. The prefactor is assumed, and entropies and correlation are left out, so it may be off by a few powers of ten.", "at_100_C": {"easiest direction": {"r²SCAN": -27.6, "PBEsol": -29.4, "RPBE": -24.1, "spread": 5.3}, "perfect crystal": {"r²SCAN": -29.4, "PBEsol": -34.0, "RPBE": -26.3, "spread": 7.7}}, "at_400_C": {"easiest direction": {"r²SCAN": -9.3, "PBEsol": -10.3, "RPBE": -7.4, "spread": 2.9}, "perfect crystal": {"r²SCAN": -10.3, "PBEsol": -12.8, "RPBE": -8.6, "spread": 4.2}}}}, "structures": {"of": "Y as an interstitial, or on a site beside an interstitial Rh atom, at the boundary, relaxed in r²SCAN", "cell_A": [[7.6012, 6.0093, 0.0], [-7.6012, 6.0093, 0.0], [0.0, 0.0, 23.541]], "boundary_at_z_A": 11.77, "symbols": "Rh Rh Rh Rh Rh Rh Rh Rh Rh Rh Rh Rh Rh Rh Rh Rh Rh Rh Rh Rh Rh Rh Rh Rh Rh Rh Rh Rh Rh Rh Rh Rh Rh Rh Rh Rh Rh Rh Rh Rh Rh Rh Rh Rh Rh Rh Rh Rh Rh Rh Rh Rh Rh Rh Rh Rh Rh Rh Rh Rh Rh Rh Rh Rh Rh Rh Rh Rh Rh Rh Rh Rh Rh Rh Rh Rh Rh Rh Rh Rh Rh Rh Rh Rh Rh Rh Rh Rh Rh Rh Rh Rh Rh Rh Rh Rh Rh Rh Rh Rh Rh Rh Rh Rh Rh Rh Rh Rh Rh Rh Rh Rh Rh Rh Rh Rh Rh Rh Rh Rh Rh Rh Rh Rh Rh Rh Rh Rh Rh Rh Rh Rh Rh Rh Rh Rh Rh Rh Rh Rh Rh Rh Rh Rh Rh Rh Rh Rh Rh Rh Rh Rh Y", "lowest_form_A": [[-1.9, 8.8, 0.58], [-3.8, 6.89, 0.99], [-1.9, 11.11, 1.77], [-1.9, 8.11, 21.77], [-3.8, 9.9, 22.55], [-1.9, 11.8, 22.96], [1.9, 2.79, 0.58], [0.0, 0.88, 0.99], [1.9, 5.11, 1.77], [1.9, 2.1, 21.77], [0.0, 3.89, 22.55], [1.9, 5.79, 22.96], [1.9, 8.8, 0.58], [0.0, 6.89, 0.99], [1.9, 11.11, 1.77], [1.9, 8.11, 21.77], [0.0, 9.9, 22.55], [1.9, 11.8, 22.96], [5.7, 8.8, 0.58], [3.8, 6.89, 0.99], [5.7, 11.11, 1.77], [5.7, 8.11, 21.77], [3.8, 9.9, 22.55], [5.7, 11.8, 22.96], [-3.8, 9.3, 2.24], [-1.9, 7.5, 2.83], [-3.8, 11.69, 3.46], [-1.91, 9.88, 4.08], [-3.8, 8.09, 4.64], [-1.9, 6.29, 5.22], [-3.83, 10.48, 5.85], [-1.92, 8.65, 6.44], [-3.79, 6.86, 7.0], [-1.94, 11.07, 7.59], [-3.82, 9.22, 8.22], [-1.88, 7.39, 8.89], [-3.8, 11.68, 9.44], [-1.98, 9.74, 9.89], [-3.86, 7.99, 10.78], [-2.02, 6.03, 11.19], [-1.96, 9.3, 12.35], [-3.77, 11.18, 12.93], [-1.92, 6.95, 13.54], [-3.79, 8.73, 14.1], [-1.89, 10.56, 14.69], [-3.8, 6.35, 15.31], [-1.92, 8.15, 15.93], [-3.8, 9.95, 16.49], [-1.89, 11.74, 17.07], [-3.81, 7.54, 17.69], [-1.9, 9.34, 18.31], [-3.8, 11.13, 18.88], [-1.9, 6.91, 19.46], [-3.8, 8.72, 20.08], [-1.9, 10.52, 20.7], [-3.8, 6.32, 21.3], [0.0, 3.3, 2.24], [1.9, 1.49, 2.84], [0.0, 5.68, 3.47], [1.9, 3.86, 4.08], [-0.01, 2.07, 4.64], [1.89, 0.28, 5.24], [0.01, 4.48, 5.84], [1.89, 2.66, 6.46], [-0.02, 0.87, 7.04], [1.89, 5.1, 7.66], [0.01, 3.24, 8.25], [1.88, 1.38, 8.86], [-0.0, 5.63, 9.48], [1.95, 3.78, 9.91], [-1.87, 3.81, 9.89], [1.95, -0.23, 11.11], [2.03, 3.37, 12.38], [0.0, 5.11, 12.85], [1.9, 0.95, 13.44], [0.01, 2.76, 14.06], [1.9, 4.54, 14.7], [0.01, 0.35, 15.27], [1.89, 2.13, 15.87], [0.01, 3.94, 16.51], [1.9, 5.74, 17.08], [0.01, 1.52, 17.68], [1.9, 3.33, 18.3], [-0.0, 5.12, 18.88], [1.9, 0.91, 19.46], [0.0, 2.71, 20.08], [1.9, 4.51, 20.7], [-0.0, 0.31, 21.3], [0.0, 9.3, 2.25], [1.9, 7.5, 2.84], [-0.01, 11.69, 3.46], [1.9, 9.88, 4.09], [0.0, 8.08, 4.66], [1.9, 6.28, 5.24], [-0.01, 10.49, 5.83], [1.89, 8.66, 6.47], [0.01, 6.86, 7.08], [1.89, 11.05, 7.61], [-0.03, 9.23, 8.13], [1.9, 7.58, 9.06], [-0.06, 11.69, 9.32], [0.58, 9.58, 10.51], [-0.05, 7.51, 11.77], [1.91, 5.94, 11.2], [1.9, 9.31, 12.57], [-0.0, 11.14, 12.84], [1.9, 6.92, 13.57], [-0.05, 8.76, 14.14], [1.89, 10.58, 14.74], [-0.01, 6.35, 15.3], [1.9, 8.16, 15.93], [-0.01, 9.95, 16.52], [1.9, 11.74, 17.1], [-0.0, 7.54, 17.69], [1.9, 9.34, 18.31], [0.0, 11.14, 18.9], [1.9, 6.91, 19.45], [-0.0, 8.72, 20.08], [1.9, 10.53, 20.71], [0.0, 6.31, 21.28], [3.8, 9.3, 2.25], [5.7, 7.5, 2.83], [3.8, 11.69, 3.46], [5.7, 9.88, 4.08], [3.8, 8.08, 4.66], [5.68, 6.29, 5.23], [3.8, 10.49, 5.83], [5.72, 8.66, 6.46], [3.77, 6.87, 7.06], [5.73, 11.07, 7.58], [3.82, 9.26, 8.13], [5.66, 7.41, 8.89], [3.81, 11.72, 9.33], [3.24, 9.54, 10.51], [3.87, 7.5, 11.75], [5.71, 5.88, 11.19], [5.6, 9.43, 12.37], [3.76, 11.22, 12.9], [5.73, 6.98, 13.51], [3.83, 8.77, 14.15], [5.71, 10.56, 14.72], [3.8, 6.36, 15.32], [5.73, 8.15, 15.91], [3.8, 9.95, 16.52], [5.69, 11.74, 17.09], [3.81, 7.54, 17.69], [5.7, 9.34, 18.31], [3.8, 11.14, 18.9], [5.7, 6.91, 19.45], [3.8, 8.72, 20.08], [5.7, 10.52, 20.7], [3.8, 6.31, 21.29], [0.01, 1.93, 11.15]], "top_of_the_easiest_route_A": [[-1.9, 8.8, 0.58], [-3.8, 6.89, 0.99], [-1.9, 11.11, 1.77], [-1.9, 8.11, 21.77], [-3.8, 9.9, 22.55], [-1.9, 11.8, 22.96], [1.9, 2.79, 0.58], [0.0, 0.88, 0.99], [1.9, 5.11, 1.77], [1.9, 2.1, 21.77], [0.0, 3.89, 22.55], [1.9, 5.79, 22.96], [1.9, 8.8, 0.58], [0.0, 6.89, 0.99], [1.9, 11.11, 1.77], [1.9, 8.11, 21.77], [0.0, 9.9, 22.55], [1.9, 11.8, 22.96], [5.7, 8.8, 0.58], [3.8, 6.89, 0.99], [5.7, 11.11, 1.77], [5.7, 8.11, 21.77], [3.8, 9.9, 22.55], [5.7, 11.8, 22.96], [-3.8, 9.3, 2.24], [-1.9, 7.5, 2.84], [-3.81, 11.69, 3.46], [-1.91, 9.88, 4.08], [-3.81, 8.09, 4.64], [-1.91, 6.28, 5.23], [-3.82, 10.48, 5.83], [-1.92, 8.66, 6.44], [-3.82, 6.87, 7.02], [-1.92, 11.1, 7.56], [-3.86, 9.25, 8.2], [-1.92, 7.46, 8.83], [-3.79, 11.66, 9.4], [-1.97, 9.85, 9.86], [-3.79, 8.02, 10.69], [-1.87, 6.27, 11.22], [-3.96, 10.43, 11.91], [-4.48, 12.71, 13.04], [-1.99, 6.95, 13.64], [-3.74, 8.84, 14.09], [-1.86, 10.49, 14.86], [-3.76, 6.31, 15.45], [-1.93, 8.13, 16.0], [-3.83, 9.93, 16.49], [-1.88, 11.76, 17.15], [-3.82, 7.54, 17.73], [-1.9, 9.34, 18.34], [-3.8, 11.13, 18.89], [-1.9, 6.9, 19.46], [-3.8, 8.72, 20.09], [-1.9, 10.52, 20.72], [-3.8, 6.32, 21.3], [-0.0, 3.29, 2.25], [1.9, 1.49, 2.83], [-0.01, 5.68, 3.46], [1.89, 3.87, 4.07], [-0.02, 2.07, 4.65], [1.89, 0.27, 5.22], [-0.02, 4.47, 5.85], [1.88, 2.66, 6.43], [-0.02, 0.87, 7.03], [1.88, 5.05, 7.62], [-0.03, 3.25, 8.24], [1.88, 1.46, 8.8], [-0.06, 5.63, 9.4], [1.88, 3.79, 10.01], [-0.06, 2.0, 10.65], [1.87, 0.22, 11.01], [1.86, 2.59, 12.4], [0.05, 4.39, 11.9], [3.1, 0.5, 13.14], [-0.04, 2.66, 14.09], [1.85, 4.61, 14.33], [0.02, 0.33, 15.36], [1.91, 2.14, 15.86], [0.02, 3.92, 16.42], [1.89, 5.71, 17.05], [0.02, 1.54, 17.7], [1.9, 3.33, 18.28], [0.0, 5.11, 18.88], [1.9, 0.9, 19.47], [0.0, 2.71, 20.09], [1.9, 4.51, 20.69], [0.01, 0.31, 21.32], [-0.0, 9.3, 2.24], [1.9, 7.5, 2.83], [-0.0, 11.69, 3.45], [1.89, 9.88, 4.07], [-0.01, 8.09, 4.64], [1.88, 6.28, 5.23], [-0.0, 10.48, 5.83], [1.89, 8.68, 6.43], [-0.02, 6.87, 7.02], [1.88, 11.07, 7.63], [-0.01, 9.28, 8.21], [1.92, 7.47, 8.76], [-0.07, 11.65, 9.43], [1.86, 9.86, 10.01], [0.03, 8.02, 10.51], [1.88, 6.19, 10.97], [1.75, 8.91, 12.43], [0.32, 11.87, 12.88], [0.43, 6.67, 12.9], [0.03, 8.71, 14.38], [1.89, 10.6, 14.63], [-0.02, 6.3, 15.36], [1.97, 8.12, 15.94], [0.03, 9.96, 16.59], [1.91, 11.75, 17.1], [0.02, 7.53, 17.71], [1.92, 9.34, 18.32], [0.01, 11.15, 18.93], [1.9, 6.9, 19.45], [0.0, 8.72, 20.08], [1.91, 10.52, 20.71], [0.0, 6.31, 21.29], [3.8, 9.3, 2.24], [5.7, 7.5, 2.83], [3.79, 11.69, 3.46], [5.69, 9.88, 4.08], [3.79, 8.08, 4.64], [5.69, 6.28, 5.22], [3.78, 10.48, 5.84], [5.67, 8.66, 6.45], [3.78, 6.87, 7.01], [5.68, 11.07, 7.6], [3.79, 9.28, 8.23], [5.66, 7.46, 8.84], [3.82, 11.68, 9.42], [5.68, 9.87, 10.02], [3.74, 8.05, 10.69], [5.65, 6.23, 11.21], [5.66, 8.89, 12.35], [3.75, 10.47, 11.82], [5.68, 6.77, 13.68], [3.78, 8.89, 14.13], [5.74, 10.49, 14.58], [3.8, 6.28, 15.4], [5.68, 8.16, 15.92], [3.81, 9.94, 16.5], [5.72, 11.69, 17.1], [3.8, 7.53, 17.71], [5.72, 9.32, 18.31], [3.82, 11.13, 18.9], [5.71, 6.91, 19.48], [3.81, 8.71, 20.09], [5.7, 10.52, 20.71], [3.8, 6.31, 21.3], [-1.3, 9.59, 12.32]]}, "notes_on_the_results": {"doubts": ["For Y as an interstitial, or on a site beside an interstitial Rh atom, at the boundary: in this narrow cell it can travel through its periodic image, by a closed row of displaced atoms or by leaving a part of itself behind, which is no lone defect's route. Such forms, and the hops whose proposed paths do so, were set aside. "]}, "run_times": ["search for forms and paths on the learned potential PET-MAD, 41 runs (107 to 153 atoms): 2 to 3,439 s each on 8 vCPUs (AMD EPYC, AMD EPYC 9755, Intel Xeon).", "search for forms and paths on the learned potential PET-MAD, 4 runs (151 to 153 atoms): 57 to 4,679 s each on 16 vCPUs (AMD EPYC, AMD EPYC 9755, Intel Xeon).", "force constants on the learned potential PET-MAD, from which DFT's optimiser starts, 32 runs (151 to 153 atoms): 38 to 226 s each on 8 vCPUs (AMD EPYC, AMD EPYC 9755, Intel Xeon).", "r²SCAN relaxations of forms, paths and saddles in the DFT code, 40 runs (151 to 153 atoms): 11 to 340 s each on one H100.", "r²SCAN single point, with a search for lower electronic states, in the DFT code, 29 runs (107 to 153 atoms): 35 to 58 s each on one H100.", "PBEsol stresses of the perfect crystal, for its lattice, in the DFT code (1 atoms): 6 s on 16 vCPUs (AMD EPYC).", "PBEsol single point, with a search for lower electronic states, in the DFT code, 10 runs (151 to 153 atoms): 25 to 30 s each on one H100.", "RPBE stresses of the perfect crystal, for its lattice, in the DFT code (1 atoms): 5 s on 16 vCPUs (AMD EPYC).", "RPBE single point, with a search for lower electronic states, in the DFT code, 10 runs (151 to 153 atoms): 26 to 33 s each on one H100.", "r²SCAN single point, with a search for lower electronic states, in the DFT code, 2 runs (108 to 152 atoms): 39 to 40 s each on one H200.", "PBEsol single point, with a search for lower electronic states, in the DFT code (152 atoms): 24 s on one H200.", "RPBE single point, with a search for lower electronic states, in the DFT code (152 atoms): 23 s on one H200.", "r²SCAN relaxations of forms, paths and saddles in the DFT code, 5 runs (107 to 108 atoms): 275 to 682 s each on 8 vCPUs (AMD EPYC 9755).", "PBEsol single point, with a search for lower electronic states, in the DFT code, 4 runs (107 to 108 atoms): 139 to 369 s each on 8 vCPUs (AMD EPYC, AMD EPYC 9755).", "RPBE single point, with a search for lower electronic states, in the DFT code, 4 runs (107 to 108 atoms): 259 to 465 s each on 8 vCPUs (AMD EPYC, AMD EPYC 9755)."]}